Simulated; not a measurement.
{"material": "bilayer InSiS₃", "family": "van der Waals bilayers", "design": {"layer": "InSiS3"}, "joint": "bilayer InSiS₃", "method": "Two layers in vacuum, at 0 K, with their atoms and lattice relaxed in r²SCAN+rVV10 (PAW, 500 eV, and 700 eV for the lattice). They are also pressed up to 1.2 Å closer and relaxed again, and the lower minimum is kept. Stiffnesses are those between the layers' centres of mass, with each plane of atoms free to move as a whole, and that for shear is the mean of two directions. The parted layers keep the joint's lattice. Where a crystal has two unlike gaps that alternate, only one is calculated. Band gaps are found on a k-mesh, where any spin–orbit shift is r²SCAN's, and any shift to HSE06 is interpolated from a mesh that may be coarser. Energies and forces have no spin–orbit coupling or dipole correction. No other stacking, magnetic order or charge-density wave is sought.", "check_against_measurements": {"summary": "Against the shear modes of few-layer graphene, hBN and 18 stacks of chalcogenides, measured by Raman scattering or pump and probe, the mean shear stiffness was 38% off in a change between two of them, and it met the check's bar only without Bi₂Te₃ (Zhao et al., 2014), which had been set aside beforehand. It was too low in every case, and by 26 to 62% in the tellurides, among them MnBi₂Te₄ (Bartram et al., 2022), the only magnet or ternary, and one crystal's softer direction was threefold off (Froehlicher et al., 2017). Against breathing modes the normal stiffness was too low in 17 of 20 crystals, and most of its error is from Bi₂Te₃ and MnBi₂Te₄, whose measurements others contradict. The gap was 0.15 Å wider on average than 26 bulk crystals' (Crystallography Open Database), or 0.08 Å without the four whose outermost atoms are pnictogens. The work of separation missed its bar, and at 0.19 J/m² off in a change did no better than predicting none.", "properties": {"shear stiffness": {"bar": "met", "least_change_taken_as_resolved": "40%"}, "normal stiffness": {"bar": "missed, with an error in a change of 76% on all 20 crystals, against a bar of 28%, and 104% for predicting no change", "least_change_taken_as_resolved": "80%"}, "gap between the layers": {"bar": "missed, with an error in a change of 0.33 Å, against a bar of 0.15, and 0.64 for predicting no change", "least_change_taken_as_resolved": "0.35 Å"}}, "failed": {"work of separation": "an error in a change of 0.19 J/m², against a bar of 0.10 and 0.19 for predicting no change"}}, "start": "The layers began as they lie in a library's structure of the crystal, which a learned potential had relaxed. The library doesn't list that structure as measured. Their gap began at 3.91 Å. Once relaxed, they were pressed 1.2 Å closer and relaxed again, which led to the same energy, within 0.002 J/m².", "spins": "The calculation has no spin polarisation.", "k_mesh": [10, 10], "values": {"normal_stiffness_GPa_per_nm": 47.8, "breathing_mode_per_cm": 33.6, "breathing_mode_share_of_rigid_motion": 1.0, "shear_stiffness_GPa_per_nm": 10.1, "shear_modes_per_cm": [15.4, 15.5], "gap_between_outermost_nuclei_angstrom": 3.201, "nearest_atoms": "S–S", "nearest_distance_angstrom": 3.81, "work_of_separation_J_per_m2": 0.241, "rigid_pull_angstrom_and_J_per_m2": [[-0.356, 0.0456], [-0.176, 0.0093], [0.004, 0.0], [0.184, 0.007], [0.364, 0.0228], [0.544, 0.0426], [0.724, 0.0635], [0.904, 0.0837], [1.084, 0.1023]], "one_layer_as_it_lies_in_the_joint": {"method": "HSE06 plus r²SCAN's spin–orbit shift", "band_gap_eV": 2.9}, "bilayer": {"method": "HSE06 plus r²SCAN's spin–orbit shift", "band_gap_eV": 2.57}}, "structure_before_relaxing": {"lattice_angstrom": [[6.2721, 0.0, 0.0], [-3.136, 5.4318, 0.0], [0.0, 0.0, 25.92]], "symbols": ["In", "In", "Si", "Si", "S", "S", "S", "S", "S", "S", "In", "In", "Si", "Si", "S", "S", "S", "S", "S", "S"], "positions_angstrom": [[3.136, 1.811, 9.309], [0.0, 3.621, 9.309], [0.0, 0.0, 8.18], [0.0, 0.0, 10.439], [2.097, 3.632, 11.007], [1.039, 1.8, 7.612], [4.194, 0.0, 7.612], [-1.039, 1.8, 11.007], [-2.097, 3.632, 7.612], [2.079, 0.0, 11.007], [3.136, 1.811, 16.611], [0.0, 3.621, 16.611], [0.0, 0.0, 15.481], [0.0, 0.0, 17.74], [2.097, 3.632, 18.308], [1.039, 1.8, 14.913], [4.194, 0.0, 14.913], [-1.039, 1.8, 18.308], [-2.097, 3.632, 14.913], [2.079, 0.0, 18.308]], "layer": [0, 0, 0, 0, 0, 0, 0, 0, 0, 0, 1, 1, 1, 1, 1, 1, 1, 1, 1, 1]}, "structure": {"lattice_angstrom": [[6.2077, 0.0, 0.0], [-3.1039, 5.376, 0.0], [0.0, 0.0, 25.92]], "symbols": ["In", "In", "Si", "Si", "S", "S", "S", "S", "S", "S", "In", "In", "Si", "Si", "S", "S", "S", "S", "S", "S"], "positions_angstrom": [[3.104, 1.792, 9.677], [0.0, 3.584, 9.677], [0.0, 0.0, 8.548], [0.0, 0.0, 10.802], [2.072, 3.589, 11.358], [1.032, 1.787, 7.996], [4.144, 0.0, 7.996], [-1.032, 1.788, 11.358], [-2.072, 3.589, 7.996], [2.064, 0.0, 11.358], [3.104, 1.792, 16.239], [0.0, 3.584, 16.239], [0.0, 0.0, 15.114], [0.0, 0.0, 17.368], [2.072, 3.589, 17.92], [1.032, 1.788, 14.558], [4.144, 0.0, 14.558], [-1.032, 1.787, 17.92], [-2.072, 3.589, 14.558], [2.064, 0.0, 17.92]], "layer": [0, 0, 0, 0, 0, 0, 0, 0, 0, 0, 1, 1, 1, 1, 1, 1, 1, 1, 1, 1]}, "run_times": ["r²SCAN+rVV10 relaxation of the lattice in the DFT code, 2 runs (20 atoms): 81 to 111 s each on 16 vCPUs (AMD EPYC).", "r²SCAN+rVV10 relaxation, 3 runs (10 to 20 atoms): 13 to 60 s each on 16 vCPUs (AMD EPYC, Intel Xeon).", "r²SCAN+rVV10 single points, 9 runs (20 atoms): 68 to 433 s each on 16 vCPUs (AMD EPYC, Intel Xeon).", "r²SCAN+rVV10 band edges, 4 runs (10 to 20 atoms): 7 to 13 s each on 16 vCPUs (AMD EPYC).", "r²SCAN spin–orbit band edges (10 atoms): 47 s on 16 vCPUs (Intel Xeon).", "HSE06 band edges, 2 runs (10 to 20 atoms): 24 to 62 s each on 16 vCPUs (AMD EPYC).", "r²SCAN spin–orbit band edges (20 atoms): 19 s on 60 vCPUs (AMD EPYC)."]}